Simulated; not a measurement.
{"material": "hydrogenated amorphous silicon, with 10% H", "defect": "holes trapped by the film itself", "method": "These results are calculated by density functional theory, in the hybrid HSE06 unless a key names another functional. The film is modelled by 6 periodic cells, with no surface, which were chosen from 20 for a low energy, a wide gap and few dangling bonds. First learned NEP potentials quenched them from the melt at about 20 K/ps and a chosen density, with springs against gas molecules, and the learned PET-MAD-S 1.6 annealed those. r²SCAN then aged each by keeping whichever of over 100 local disturbances lowered it, and r²SCAN+rVV10 relaxed it to zero stress. Plain r²SCAN then relaxed its atoms once more. Each site is one cell, with the deepest trap that was found in it at each charge. A plane-wave PAW code relaxed each charge at fixed volume and spin, first in r²SCAN (500 eV) from distorted starts and from the neighbouring charges' structures, and then in HSE06 (450 eV) from the best of those, at Γ. Spin–orbit coupling and zero-point motion are left out. Charged cells have Kumagai and Oba's correction, and vertical levels that of Gake et al., both in our own code, with the film's dielectric constants from perturbation theory in r²SCAN, at Γ in one to three of its cells.", "known_error": "The cell's size and the search weren't tested for this film. In oxides and nitrides each moved a site's level in HSE06 by about 0.2 eV. Three of its six cells have a three-fold Si of their own, and HSE06 gaps about 0.35 eV narrower. A state with no unpaired electron may hold its pair away from any added defect.", "check_against_measurements": "Only one quantity was checked in this film. In HSE06, the U of the dangling bond that an H vacancy leaves was 0.15 eV, with a standard deviation of 0.24 over four sites, against about 0.3 from spin resonance.", "definitions": "A level is the Fermi level at which two relaxed charges are equal in energy, whatever barrier lies between them. A vertical level keeps the atoms of its first charge, and has no attraction between electron and hole. Each method's edges are its own highest filled and lowest empty levels of the same cell with nothing added. They can be tail states, and they and the film's own traps can lie on the miscoordinated atoms that a fast quench leaves. U is the level at which a charge gains an electron less that at which it loses one. A carrier counts as spread if under about half of it lies in a sphere of 15 atoms' volume. So small a cell can't hold a shallow, hydrogen-like state. A state with no unpaired electron is spin-restricted. Each method has its own state of each charge, which is the lowest that it found, except that one with a spread carrier has to be 0.7 eV lower to count. Charges that weren't tried can be lower, as the film itself can trap further carriers. A bond is any contact within 0.45 Å of the covalent radii's sum that no third atom bridges at over 80°. An atom's spin or share is that in its Voronoi cell.", "charges_tried": ["+1", "0"], "charges_left_out_as_too_large_for_the_cell": ["+2"], "site": "5 of 6", "the_host_cells_atoms_by_number_of_bonds_in_r2scan": {"H": {"1": 12}, "Si": {"3": 1, "4": 106, "5": 1}}, "structure_before_relaxing_made_from_the_r2scan_host": {"lattice_angstrom": [[13.289, -0.41, 0.07], [-0.408, 13.061, -0.12], [0.064, -0.12, 13.459]], "positions_angstrom": {"H1": [0.92, 12.15, 8.33], "H2": [3.0, 4.21, 9.31], "H3": [9.63, 5.0, 11.78], "H4": [0.86, 3.6, 13.05], "H5": [11.74, 1.83, 8.93], "H6": [11.83, 2.05, 11.82], "H7": [0.77, 6.17, 9.59], "H8": [0.85, 1.48, 10.81], "H9": [3.33, 2.44, 10.05], "H10": [11.16, 5.35, 10.04], "H11": [0.35, 5.27, 11.83], "H12": [3.0, 11.36, 5.06], "Si13": [6.72, 2.69, 8.88], "Si14": [4.73, 8.45, 5.48], "Si15": [6.26, 8.57, 7.41], "Si16": [3.69, 9.03, 10.48], "Si17": [0.02, 11.87, 4.7], "Si18": [6.1, 4.91, 9.36], "Si19": [6.23, 1.63, 10.94], "Si20": [4.79, 6.2, 4.81], "Si21": [0.83, 7.3, 8.61], "Si22": [3.54, 5.22, 6.59], "Si23": [11.58, 8.38, 2.52], "Si24": [7.17, 3.0, 12.63], "Si25": [5.26, 10.06, 3.84], "Si26": [8.74, 13.06, 8.74], "Si27": [3.46, 10.77, 12.05], "Si28": [10.95, 6.82, 10.23], "Si29": [3.22, 6.07, 3.03], "Si30": [8.81, 0.18, 5.26], "Si31": [12.29, 11.23, 10.56], "Si32": [6.67, 10.44, 10.85], "Si33": [12.85, 6.5, 3.02], "Si34": [0.88, 10.17, 6.01], "Si35": [1.49, 0.6, 3.78], "Si36": [8.91, 6.66, 0.79], "Si37": [6.63, 12.68, 0.47], "Si38": [10.22, 11.22, 11.65], "Si39": [10.73, 11.73, 2.19], "Si40": [4.34, 8.36, 0.39], "Si41": [9.16, 11.24, 3.93], "Si42": [7.21, -0.37, 11.72], "Si43": [2.29, 8.46, 5.32], "Si44": [10.36, 1.97, 12.1], "Si45": [12.63, 10.41, 2.84], "Si46": [1.47, 3.21, 0.82], "Si47": [1.68, 7.84, 3.13], "Si48": [12.64, 4.8, 1.45], "Si49": [10.46, 1.79, 8.16], "Si50": [3.73, 0.52, 3.23], "Si51": [3.94, 1.64, 11.14], "Si52": [1.34, 1.83, 5.82], "Si53": [9.91, 9.66, 5.52], "Si54": [3.87, 5.36, 8.93], "Si55": [11.21, 6.06, 4.71], "Si56": [7.3, 2.13, 5.04], "Si57": [7.43, 6.67, 8.42], "Si58": [10.15, 4.23, 3.78], "Si59": [1.07, 12.78, 13.44], "Si60": [2.14, 4.02, 2.91], "Si61": [1.38, 10.47, 13.14], "Si62": [9.88, 2.32, 0.93], "Si63": [3.85, 10.07, 1.95], "Si64": [11.53, 2.36, 4.1], "Si65": [3.88, 11.75, 8.45], "Si66": [1.11, 0.07, 11.23], "Si67": [1.47, 9.9, 1.92], "Si68": [2.67, 6.75, 12.96], "Si69": [8.0, 10.04, 6.81], "Si70": [10.86, 1.13, 5.97], "Si71": [11.23, 5.61, 7.04], "Si72": [4.52, 11.75, 0.45], "Si73": [7.94, 7.35, 2.86], "Si74": [1.57, 9.24, 9.6], "Si75": [4.06, 2.77, 3.67], "Si76": [8.72, 7.47, 10.32], "Si77": [8.95, 5.13, 7.34], "Si78": [5.8, 5.7, 11.53], "Si79": [3.56, 2.59, -0.17], "Si80": [3.58, 2.92, 6.02], "Si81": [7.44, 9.78, 2.98], "Si82": [0.07, 9.74, 11.33], "Si83": [12.12, 7.52, 12.15], "Si84": [11.76, 11.26, 8.22], "Si85": [5.45, -0.22, 6.87], "Si86": [4.28, 12.04, 4.65], "Si87": [9.88, -2.17, 8.56], "Si88": [1.74, 10.95, 7.99], "Si89": [2.93, 12.52, 10.54], "Si90": [6.81, 5.42, 3.86], "Si91": [7.3, 12.29, 6.99], "Si92": [4.3, 6.09, 1.0], "Si93": [11.44, 1.03, 2.16], "Si94": [9.89, 7.86, 4.07], "Si95": [8.94, 3.41, 8.92], "Si96": [5.25, 9.93, 9.06], "Si97": [8.31, 4.24, 5.24], "Si98": [0.28, 6.27, 12.95], "Si99": [5.25, 4.21, 13.22], "Si100": [12.75, -0.21, 6.55], "Si101": [5.68, 2.06, 6.81], "Si102": [0.4, 3.54, 4.52], "Si103": [11.95, 9.39, 6.87], "Si104": [9.93, 10.44, 13.8], "Si105": [0.44, 1.27, 1.67], "Si106": [10.6, 8.31, 0.42], "Si107": [13.11, 4.97, 5.88], "Si108": [7.58, 10.55, 0.78], "Si109": [11.93, 7.47, 8.2], "Si110": [9.4, 0.06, 11.2], "Si111": [1.64, 6.59, 6.55], "Si112": [3.82, 6.79, 10.9], "Si113": [7.54, 1.91, 1.18], "Si114": [6.37, 3.11, 3.04], "Si115": [9.05, 3.71, 11.31], "Si116": [8.88, 9.81, 10.37], "Si117": [3.58, 0.5, 0.88], "Si118": [6.41, 9.03, 12.77], "Si119": [10.24, 4.65, 1.44], "Si120": [7.58, 7.01, 12.36]}}, "gap_in_hse06_ev": 1.29, "gap_in_r2scan_ev": 0.9, "levels": [{"charges": "+1/0", "above_valence_edge_in_hse06_ev": 0.29, "below_conduction_edge_in_hse06_ev": 1.0, "above_valence_edge_in_r2scan_ev": 0.14}], "vertical_levels": [{"from_charge": "+1", "to_charge": "0", "above_valence_edge_in_hse06_ev": 0.61, "below_conduction_edge_in_hse06_ev": 0.68}], "states_in_hse06": [{"charge": "+1", "unpaired_electrons": 1, "carriers": "bound", "lowest_of_the_charges_tried_at_fermi_levels": "below 0.29 eV", "correction_included_in_hse06_ev": 0.11, "atoms_with_most_spin": [{"atom": "Si48", "spin": 0.49, "bonds": "Si at 2.31, Si at 2.37, Si at 2.38 Å"}], "unpaired_electrons_tried_in_either_method": [1], "starts": {"HSE06": 6, "r²SCAN": 6}, "largest_force_ev_per_angstrom": 0.017, "relaxed_positions_of_atoms_that_moved_over_0.15_angstrom": {"H4": [0.69, 3.71, 13.39], "Si33": [12.89, 6.5, 3.18], "Si48": [12.49, 5.07, 1.41]}}, {"charge": "0", "unpaired_electrons": 0, "lowest_of_the_charges_tried_at_fermi_levels": "above 0.29 eV", "unpaired_electrons_tried_in_either_method": [0], "starts": {"HSE06": 1, "r²SCAN": 2}, "largest_force_ev_per_angstrom": 0.039}], "converged_relaxations_on_16_vcpus": {"HSE06": {"count": 7, "median_seconds": 160, "longest_seconds": 216}, "r²SCAN": {"count": 8, "median_seconds": 44, "longest_seconds": 49}}}